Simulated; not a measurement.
{"formula": "Cu6Au2Zn3", "space_group": "P-1", "property": "plasma frequency and Fermi velocity", "method": {"name": "r²SCAN", "program": "The DFT code and BoltzTraP2 26.3.1", "known_error": "In our tests on 28 metals, its plasma frequencies missed the measured ones by 13% in the median and were mostly too high, most of all in the magnets Fe and FeSn, at 1.7 and 2.6 times the measured."}, "notes": ["BoltzTraP2 interpolated the bands from 16304 irreducible k-points. The sums over the Fermi surface are at 300 K, without spin–orbit coupling. The plasma frequency is Drude's, unscreened. All electrons are taken to have one mean free path λ, which isn't calculated. Correlations that make electrons heavier are left out."], "values": {"plasma_frequency_eV": 6.3, "rms_fermi_velocity_1e5_m_per_s": 8.0, "resistivity_times_mean_free_path_1e-16_ohm_m2": 10.6, "lowest_plasma_frequency_eV": 5.81, "highest_plasma_frequency_eV": 6.74, "resistivity_times_mean_free_path_along_best_axis_1e-16_ohm_m2": 9.59, "resistivity_times_mean_free_path_along_worst_axis_1e-16_ohm_m2": 11.9}, "structure": {"cell": {"a": 4.846, "b": 4.914, "c": 6.374, "alpha": 94.22, "beta": 98.14, "gamma": 94.39}, "sites": [["Cu", "2i", 0.1261, 0.8581, 0.6322], ["Cu", "2i", 0.1378, 0.4865, 0.1892], ["Cu", "2i", 0.4434, 0.7445, 0.9742], ["Au", "2i", 0.3109, 0.3803, 0.643], ["Zn", "1a", 0, 0, 0], ["Zn", "2i", 0.3578, 0.0264, 0.3172]], "relaxed_in": "r²SCAN", "starting_structure": "a calculated one from the Alexandria database"}, "ground_state": {"method": "r²SCAN", "program": "dft", "energy_above_hull_meV_per_atom": 92, "magnetic_order": "none"}, "notes_on_the_results": {"notes": ["The plasma frequency is 6.74 eV at 3° from [1−10], 6.32 at 4° from c and 5.81 at 5° from [110], with a root mean square of 6.30. On their own k-mesh, these sums have 0.32 states per eV and atom at the Fermi level.", "The resistivity times λ is 9.59 × 10⁻¹⁶ Ω m² at 15° from [1−10], 10.6 at 16° from the normal to the ab plane and 11.9 at 7° from [110], with a harmonic mean of 10.6."]}, "run_times": {"this_property": ["r²SCAN single point with band energies, 35 runs (11 atoms, 280 k-points): from 26 s to 61 s (both of those: bands at 858 k-points) on 16 vCPUs, summing to 24 min.", "BoltzTraP2, band interpolation and Boltzmann transport, 3 runs (11 atoms): from 8 s (6 bands, 281 irreducible k-points) to 22 s (7 bands, 1,986 irreducible k-points) on 4 vCPUs (Intel Xeon), summing to 41 s.", "BoltzTraP2, band interpolation and Boltzmann transport, 2 runs (11 atoms, 7 bands): 71 s (5,833 irreducible k-points) and 13 min (16,304 irreducible k-points) on 32 vCPUs (AMD EPYC).", "Together these used 14 vCPU-hours."]}}